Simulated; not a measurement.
{"formula": "BaLuCuFeO5", "space_group": "P4mm", "property": "Raman spectrum", "method": {"name": "harmonic modes at Γ, from force constants by displacements in r²SCAN+U", "program": "The DFT code, with our own scripts for the modes and their symmetries", "known_error": "In our tests on 11 magnets with a gap, ten of them with a U, half of 62 measured Raman lines were met within 1.2%, and nine in ten within 3.8%."}, "notes": ["Only a few kinds of bond are examined in naming a mode's motion, so it may also stretch others.", "Scattering by magnons is left out.", "The remaining notes are on the crystal's structure and ground state.", "r²SCAN binds monovalent Cu in oxides too weakly against divalent Cu and the metal, by about 0.1 eV for each Cu atom in our test against measurement. So it makes Cu₂O unstable against CuO and Cu, though the real one is stable.", "r²SCAN+U can choose the wrong magnetic order, or give one to a crystal that really has none."], "caution": "Some of these results are doubtful; see the notes after them.", "values": {"lines_allowed_by_symmetry": 16, "strongest_line_cm-1": null, "strongest_line_percent_of_area": null, "strongest_line_efficiency_1e-9_per_cm_per_sr": null, "total_efficiency_1e-9_per_cm_per_sr": null, "lines": [{"frequency_cm-1": 82, "symmetry": "E", "kinetic_energy_and_motion": "Ba 60%, Lu 36%"}, {"frequency_cm-1": 115, "symmetry": "A1", "kinetic_energy_and_motion": "Ba 67%, Cu 16%"}, {"frequency_cm-1": 129, "symmetry": "E", "kinetic_energy_and_motion": "Cu 54%, O 27%"}, {"frequency_cm-1": 145, "symmetry": "A1", "kinetic_energy_and_motion": "Cu 69%"}, {"frequency_cm-1": 155, "symmetry": "E", "kinetic_energy_and_motion": "Fe 43%, Lu 25%, O 21%"}, {"frequency_cm-1": 161, "symmetry": "B1", "kinetic_energy_and_motion": "O 100%"}, {"frequency_cm-1": 188, "symmetry": "A1", "kinetic_energy_and_motion": "Lu 53%, Fe 28%, O 16%"}, {"frequency_cm-1": 262, "symmetry": "E", "kinetic_energy_and_motion": "O 95%"}, {"frequency_cm-1": 314, "symmetry": "A1", "kinetic_energy_and_motion": "O 69%, Fe 25%"}, {"frequency_cm-1": 317, "symmetry": "E", "kinetic_energy_and_motion": "O 73%, Fe 21%"}, {"frequency_cm-1": 351, "symmetry": "E", "kinetic_energy_and_motion": "O 83%"}, {"frequency_cm-1": 359, "symmetry": "B1", "kinetic_energy_and_motion": "O 100%"}, {"frequency_cm-1": 477, "symmetry": "A1", "kinetic_energy_and_motion": "O 93%"}, {"frequency_cm-1": 549, "symmetry": "E", "kinetic_energy_and_motion": "O 96%; stretches Fe–O"}, {"frequency_cm-1": 606, "symmetry": "E", "kinetic_energy_and_motion": "O 87%; stretches Cu–O"}, {"frequency_cm-1": 626, "symmetry": "A1", "kinetic_energy_and_motion": "O 82%, Fe 17%; stretches Fe–O"}], "optical_modes_by_where_symmetry_allows_them": {"Raman": "2B1", "Raman and infrared": "6A1 + 8E"}}, "structure": {"cell": {"a": 3.834, "c": 7.784}, "sites": [["Ba", "1a", 0, 0, 0], ["Lu", "1a", 0, 0, 0.4647], ["Cu", "1b", 0.5, 0.5, 0.26], ["Fe", "1b", 0.5, 0.5, 0.7043], ["O", "1b", 0.5, 0.5, 0.9424], ["O", "2c", 0.5, 0, 0.2809], ["O", "2c", 0.5, 0, 0.6346]], "relaxed_in": "r²SCAN+U (U = 2.5 eV on Fe)", "starting_structure": "a calculated one from the Materials Project"}, "ground_state": {"method": "r²SCAN+U", "program": "dft", "energy_above_hull_meV_per_atom": 2, "magnetic_order": "antiferromagnetic"}, "notes_on_the_results": {"notes": ["The lines' areas aren't calculated. The DFT code gives a magnet's only in a GGA, and in PBEsol without a U this one has no gap, or almost none.", "Its harmonic spectrum, by frozen waves, has a mode of 63i cm⁻¹ at M, so the crystal may distort at 0 K, and all of this is for the undistorted structure.", "The remaining notes are on the crystal's structure and ground state.", "The crystal has moments on Cu, which has no U, and in our tests on such compounds the gap in r²SCAN+U was typically a third of HSE06's."]}, "run_times": {"this_property": ["r²SCAN+U finite-difference Γ-point phonons with their ground state (18 atoms, 100 k-points, spin-polarised): 3.5 min on 16 vCPUs (AMD EPYC).", "PBEsol single point (18 atoms, 36 k-points, spin-polarised): 20 s on 4 vCPUs (Intel Xeon).", "Together these used 57 vCPU-minutes."]}}